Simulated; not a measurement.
{"property": "formation energy and charge levels of a defect in a 2D semiconductor or insulator", "host": "monolayer GaSe (GaSe type)", "formula": "GaSe", "defect": "an adatom of Ti", "symbol": "Ti_ad", "series": ["Adatoms on monolayer GaSe, with what is put in changing", "Monolayers with Ti as an adatom, with the host changing"], "method": "Plane-wave PAW DFT in our DFT code, on a free-standing monolayer that repeats only in its plane, with no symmetry and no vibrations. r²SCAN+rVV10 made 115 rough relaxations in a cell of 48 sites at one k-point, from different sites, remade bonds, random moves and net spins, and from the lowest neutral shapes among 120 relaxations in the learned potential PET-MAD and in another. r²SCAN+rVV10 relaxed the lowest few at each charge in the main cell of 144 sites at Γ, and HSE06, which has no dispersion here, relaxed the lowest few of those, and each charge's shape at the next. r²SCAN+rVV10 also tried HSE06's lowest. rev-vdW-DF2 relaxed only r²SCAN+rVV10's lowest, or failing that HSE06's. Each of these three functionals has its own lattice, which is held. Forces were brought under 0.025 eV/Å. The charges from −2 to +2 were tried. The screened hybrid is a single point on HSE06's structure. It is r²SCAN with a share of exact exchange that follows the sheet's calculated screening, from 13% at short range to 100% at long range. Spin–orbit coupling is only in the values that name it, which are single points with any moment along the normal. Each listed charge's lowest state in the main cell was tested by our DFT code's search for lower electronic states. A charged cell is corrected to a lone defect by our own form of the dielectric-slab correction (after Komsa and others, Phys. Rev. X 4, 031044), with r²SCAN+rVV10's static polarisabilities and the far atoms' potentials.", "lab_check_and_known_error": "This kind missed its lab check for levels, sites and ionisation energies, and passed it for the type of doping. The levels were measured by tunnelling in Mo and W dichalcogenides on substrates, while these sheets are free, and are themselves uncertain by 0.1 to 0.35 eV. With spin–orbit shifts added, HSE06's one-electron levels missed 21 measured depths by 0.30 eV on average (14% of the gap, against a mark of 10%), mostly by being shallower, and ordered 87% of clearly different pairs rightly. Its charge transition levels missed 12 by 0.29 eV (15%), the screened hybrid's by 0.27 (14%), and both ordered only 55% rightly. HSE06 had the measured type of doping in 24 of 26 cases, and the site, shape or spin in 10 of 14, some of them measured on thicker crystals, and two hosts' ionisation energies missed by 3% on average. Before doubtful measurements were set aside those were 25 of 29, 10 of 15 and, for three hosts, 6%. No formation energy was checked against a measurement. In r²SCAN+rVV10, and mostly in Mo and W dichalcogenides, a cell about twice as large moved formation energies and levels by 0.02 eV on average (under 1% of the mean energy or gap), though a shallow carrier's can move by 0.2. In that functional VASP repeated 49 formation energies to 0.02 eV on average (0.7% of their mean size), and 99 levels to under 0.01 eV (0.3% of the gap). In 59 cases from across this kind, a search with three times the starts found an HSE06 state that was over 0.1 eV lower (4% of a typical gap) at 10 of 195 charges, by up to 0.85 eV, though at none in a Mo or W dichalcogenide.", "definitions": "A defect counts as named while its guests stay near their sites and no other atom leaves its own by most of a bond. Other defects of the same atoms, such as swaps, weren't searched in full. Charge transition levels are thermodynamic, between the lowest shapes and spins found at each charge, and include the weakly screened energy of charging a sheet in vacuum. Of the band gaps, only the screened hybrid's and G₀W₀'s have that energy too, so a level just beyond another method's edge (a negative depth) can be inside a free sheet's gap. The screened hybrid's depths can be a few tenths of an eV too large, as its gap is mostly wider than G₀W₀'s and lacks spin–orbit coupling. A substrate or a dielectric would narrow the gap, and make donors and acceptors shallower. A carrier spreads over the cell if its mean weight on the outer half of the atoms is over 60% of that on all. A charge that is only such a carrier isn't counted, and a method that doesn't hold a charge has no value for its levels. A defect that is positive at mid-gap acts as a donor, and one that is negative as an acceptor, while a neutral one may still be a deep trap. There two charges are given where a level lies within 0.1 eV, and a neutral defect's spread carrier counts as given up. The screening length is 2π times the in-plane polarisability. One-electron levels are Kohn–Sham eigenvalues above that method's valence band, aligned by the far atoms with no charge correction. They're among the ten bands on either side of the last filled one, less those that spread over the cell. Without spin or spin–orbit coupling each holds two electrons. HSE06's solid reservoirs have r²SCAN+rVV10's cells, which are scaled to its own minimum unless they hold layers, chains or molecules. In a limit that is rich in one of the host's elements, the monolayer sets the other's, and no further compound is considered. A method in which the monolayer is unstable against its elements has no such limits. Heights count from the bent sheet, and nearest atoms are in Å from the defect's middle, with z along the normal. Moments are Hirshfeld's. A small v is a vacancy.", "notes": ["In HSE06 and r²SCAN+rVV10 neutral Ti_ad is metastable, since the same atoms are lower as another defect, which is described at the end. No barrier between them was calculated, and no other neutral value is of that form.", "Ti_ad(+1) is counted, in r²SCAN+rVV10 and the runs that start from it, with a net spin of 1 μB and another shape. There: One Ti lies 0.57 Å beyond the sheet's outer plane of atoms, in a hollow, with 3 Se at 2.43 (×2) and 2.59 Å and 3 Ga at 2.50 and 3.06 (×2) Å. Of the host's atoms, these have drawn apart: Ga–Se from 2.46 to 3.07 Å and Ga–Se from 2.46 to 3.10 Å.", "At the charge -1 the atoms ended as another defect than HSE06's, or didn't settle, in rev-vdW-DF2, so those values are left out.", "In r²SCAN+rVV10 the level to the charge -2 lies well inside the conduction band, and isn't listed."], "host_values": {"lattice_constants_Å": {"HSE06": [3.776], "r²SCAN+rVV10": [3.751], "rev-vdW-DF2": [3.793]}, "bonds_in_HSE06_Å": {"Ga–Ga": [2.46], "Ga–Se": [2.47]}, "band_gap_eV": {"HSE06": 2.85, "screened hybrid": 3.74, "r²SCAN+rVV10": 2.59, "rev-vdW-DF2": 1.86, "r²SCAN+rVV10 with spin–orbit coupling": 2.57, "G₀W₀ from r²SCAN, on HSE06's structure": 3.68}, "valence_band_from_the_vacuum_eV": {"HSE06": -6.31, "screened hybrid": -6.79, "r²SCAN+rVV10": -6.08, "rev-vdW-DF2": -6.02, "r²SCAN+rVV10 with spin–orbit coupling": -6.06}, "static_screening_length_in_r²SCAN+rVV10_Å": 37.5, "carriers_trapped_by_the_perfect_sheet": {"about": "In the same cells and methods, the sheet with no defect was searched for a pair of holes or of electrons that traps itself, from joined atoms and broken bonds, and in HSE06 for a single carrier, from a few distortions. A positive depth means that they are lower trapped than in the band, and a negative one that the state is metastable. No barrier to trapping was calculated, and none of this was checked against a measurement.", "states": [{"carriers": "two electrons", "structure_in_HSE06": "One Ga lies 0.44 Å inwards and 0.91 Å sideways from a site of Ga, with 2 Ga at 2.42 and 2.65 Å and 2 Se at 2.49 Å. From it, that site's other neighbours are 1 Se at 3.48 Å. One Ga lies 0.45 Å inwards and 0.92 Å sideways from a site of Ga, with 2 Ga at 2.42 and 2.65 Å and 2 Se at 2.48 and 2.50 Å. From it, that site's other neighbours are 1 Se at 3.50 Å. Those two sites are 4.51 Å apart.", "transition": "(0/-2)", "below_the_conduction_band_eV": {"HSE06": -0.55, "screened hybrid": -0.11, "r²SCAN+rVV10": -0.57}}, {"carriers": "a hole", "structure_in_HSE06": "No bond is made or broken. The largest moment is 0.08 μB, on Se.", "transition": "(+1/0)", "above_the_valence_band_eV": {"HSE06": -0.27, "screened hybrid": 0.17}}, {"carriers": "two holes", "structure_in_HSE06": "Of the host's atoms, these have drawn apart: Ga–Ga from 2.46 to 4.26 Å.", "transition": "(+2/0)", "above_the_valence_band_eV": {"HSE06": -0.57, "screened hybrid": -0.21, "r²SCAN+rVV10": -0.91}}]}, "formation_energy_eV_per_formula_unit": {"HSE06": -1.42, "r²SCAN+rVV10": -1.26, "rev-vdW-DF2": -1.06}}, "formation_energy_when_neutral_eV": {"caution": "Some of these results are doubtful; see the notes after them.", "from hcp Ti": {"HSE06": 2.11, "r²SCAN+rVV10": 2.19, "rev-vdW-DF2": 1.95}, "notes_on_the_results": {"caution": ["In HSE06 the neutral adatom has moved one of the sheet's atoms 1.6 Å off its site, so this isn't a plain adatom's value. At the charge 0 the same atoms were 0.3 eV lower as another defect, in HSE06, which isn't counted."]}}, "energy_released_as_the_free_neutral_atom_joins_the_sheet_eV": {"HSE06": 1.98, "r²SCAN+rVV10": 2.69, "rev-vdW-DF2": 3.45}, "charge_with_the_Fermi_level_at_mid_gap": {"HSE06": "0", "screened hybrid": "+1 or 0", "r²SCAN+rVV10": "0"}, "charges_stable_within_the_gap": {"HSE06": [2, 1, 0, -1], "screened hybrid": [2, 1, 0, -1]}, "charge_transition_levels": [{"transition": "(+2/+1)", "caution": "Some of these results are doubtful; see the notes after them.", "from_the_vacuum_eV": {"HSE06": -5.82, "screened hybrid": -5.96, "r²SCAN+rVV10": -5.99, "rev-vdW-DF2": -6.5, "r²SCAN+rVV10 with spin–orbit coupling": -5.99}, "above_the_valence_band_eV": {"HSE06": 0.5, "screened hybrid": 0.84, "r²SCAN+rVV10": 0.1, "rev-vdW-DF2": -0.48, "r²SCAN+rVV10 with spin–orbit coupling": 0.07}, "below_the_conduction_band_eV": {"HSE06": 2.35, "screened hybrid": 2.9, "r²SCAN+rVV10": 2.49, "rev-vdW-DF2": 2.34, "r²SCAN+rVV10 with spin–orbit coupling": 2.5}, "notes_on_the_results": {"caution": ["At the charge +1, r²SCAN+rVV10 has another shape or spin than HSE06, and rev-vdW-DF2 starts from that."]}}, {"transition": "(+1/0)", "caution": "Some of these results are doubtful; see the notes after them.", "from_the_vacuum_eV": {"HSE06": -5.01, "screened hybrid": -5.02, "r²SCAN+rVV10": -5.39, "rev-vdW-DF2": -5.62, "r²SCAN+rVV10 with spin–orbit coupling": -5.39}, "above_the_valence_band_eV": {"HSE06": 1.3, "screened hybrid": 1.77, "r²SCAN+rVV10": 0.69, "rev-vdW-DF2": 0.4, "r²SCAN+rVV10 with spin–orbit coupling": 0.67}, "below_the_conduction_band_eV": {"HSE06": 1.55, "screened hybrid": 1.96, "r²SCAN+rVV10": 1.9, "rev-vdW-DF2": 1.46, "r²SCAN+rVV10 with spin–orbit coupling": 1.9}, "notes_on_the_results": {"caution": ["In HSE06 the neutral adatom has moved one of the sheet's atoms 1.6 Å off its site, so this level may join two forms. At the charge +1, r²SCAN+rVV10 has another shape or spin than HSE06, and rev-vdW-DF2 starts from that. At the charge 0 the same atoms were 0.3 eV lower as another defect, in HSE06, which isn't counted."]}}, {"transition": "(0/-1)", "caution": "Some of these results are doubtful; see the notes after them.", "from_the_vacuum_eV": {"HSE06": -4.03, "screened hybrid": -4.08, "r²SCAN+rVV10": -4.03, "r²SCAN+rVV10 with spin–orbit coupling": -4.03}, "above_the_valence_band_eV": {"HSE06": 2.28, "screened hybrid": 2.72, "r²SCAN+rVV10": 2.05, "r²SCAN+rVV10 with spin–orbit coupling": 2.03}, "below_the_conduction_band_eV": {"HSE06": 0.57, "screened hybrid": 1.02, "r²SCAN+rVV10": 0.54, "r²SCAN+rVV10 with spin–orbit coupling": 0.54}, "notes_on_the_results": {"caution": ["In HSE06 the neutral adatom has moved one of the sheet's atoms 1.6 Å off its site, so this isn't a plain adatom's value. At the charge 0 the same atoms were 0.3 eV lower as another defect, in HSE06, which isn't counted. At the charge -1 the same atoms were 0.8 eV lower as another defect, in r²SCAN+rVV10's rough search, which isn't counted."]}}], "agreement_of_the_methods": "HSE06, r²SCAN+rVV10 and rev-vdW-DF2 agree on the sign of the formation energy from the elements, and span 0.24 eV, or 11% of the largest. HSE06, screened hybrid and r²SCAN+rVV10 agree on its charge at mid-gap, though a level lies close to there. From the vacuum, the 4 functionals' (+2/+1) levels span 0.68 eV, or 24% of HSE06's gap. From the vacuum, the 4 functionals' (+1/0) levels span 0.61 eV, or 21% of HSE06's gap. From the vacuum, the 3 functionals' (0/-1) levels span 0.05 eV, or 2% of HSE06's gap.", "states": [{"charge": 2, "method": "HSE06", "net_spin_μB": 2, "structure": "One Ti lies 1.40 Å beyond the sheet's outer plane of atoms, in a hollow, with 3 Se at 2.59 Å.", "largest_moments_μB": ["Ti 1.87"], "Bader_charges_e": ["Ti +1.36"], "one_electron_levels_in_the_gap_eV": {"HSE06": ["2.12: up, empty, 70% on Ti, 16% on Ga, 14% on Se", "2.39 (×2): up, empty, 63% on Ti, 19% on Ga, 18% on Se", "2.49: up, empty, 37% on Ti, 32% on Se, 31% on Ga", "2.78 (×2): up, empty, 60% on Ga, 38% on Se", "2.56: down, empty, 42% on Ga, 31% on Se, 27% on Ti", "2.71: down, empty, 49% on Se, 41% on Ga, 11% on Ti", "2.78 (×2): down, empty, 60% on Ga, 38% on Se"], "r²SCAN+rVV10 with spin–orbit coupling": ["1.38: empty", "1.65 (×2): empty", "2.07 (×2): empty", "2.24 (×2): empty", "2.36 (×2): empty", "2.38 (×3): empty", "2.54: empty"]}, "charge_correction_eV": 3.18, "nearest_atoms": ["Ti 0.00 0.00 3.70", "Se 1.87 1.08 2.26", "Se 0.00 -2.16 2.26", "Se -1.87 1.08 2.26", "Ga -1.98 -1.14 1.08", "Ga 0.00 2.28 1.08", "Ga 1.98 -1.14 1.08"], "next_states_found": [{"higher_by_eV": {"HSE06": 0.05}, "net_spin_μB": 2, "structure": "One Ti lies 1.49 Å beyond the sheet's outer plane of atoms, in line with a site of Ga along the normal, with 3 Se at 2.61 Å and 1 Ga at 2.90 Å."}]}, {"charge": 1, "method": "HSE06", "net_spin_μB": 3, "structure": "One Ti lies 1.41 Å beyond the sheet's outer plane of atoms, in line with a site of Ga along the normal, with 3 Se at 2.65 Å and 1 Ga at 2.68 Å.", "largest_moments_μB": ["Ti 2.40", "Se 0.11", "Se 0.11", "Se 0.11", "Ga 0.09"], "Bader_charges_e": ["Ti +1.02"], "one_electron_levels_in_the_gap_eV": {"HSE06": ["0.95 (×2): up, filled, 80% on Ti, 12% on Se, 8% on Ga", "1.08: up, filled, 64% on Ti, 26% on Se, 10% on Ga", "2.71: up, empty, 44% on Se, 40% on Ga, 17% on Ti"], "r²SCAN+rVV10 with spin–orbit coupling": ["0.21: filled", "0.37: filled", "0.40: filled", "1.75: empty", "1.92 (×2): empty", "2.10 (×2): empty", "2.19: empty", "2.27: empty", "2.39: empty", "2.42 (×2): empty", "2.49: empty"]}, "charge_correction_eV": 0.84, "nearest_atoms": ["Ti 0.00 0.00 3.75", "Se 0.00 2.23 2.32", "Se 1.93 -1.11 2.32", "Se -1.93 -1.11 2.32", "Ga 0.00 0.00 1.07"], "next_states_found": [{"higher_by_eV": {"HSE06": 0.05}, "net_spin_μB": 1, "structure": "One Ti lies 0.61 Å beyond the sheet's outer plane of atoms, in a hollow, with 3 Se at 2.44 (×2) and 2.62 Å and 3 Ga at 2.51 and 3.12 (×2) Å. Of the host's atoms, these have drawn apart: Ga–Se from 2.47 to 3.09 Å and Ga–Se from 2.47 to 3.12 Å."}, {"higher_by_eV": {"HSE06": 0.22}, "net_spin_μB": 3, "structure": "One Ti lies 1.67 Å beyond the sheet's outer plane of atoms, in a hollow, with 3 Se at 2.73 Å."}]}, {"charge": 0, "method": "HSE06", "net_spin_μB": 0, "structure": "One Se lies 1.43 Å outwards and 0.66 Å sideways from a site of Se, with 1 Ti at 2.32 Å and 1 Ga at 2.51 Å. From it, that site's other neighbours are 2 Ga at 3.69 Å. One Ti lies 0.41 Å outwards and 1.39 Å sideways from a site of Se, with 3 Se at 2.32 and 2.66 (×2) Å and 2 Ga at 2.54 Å.", "Bader_charges_e": ["Se -0.83", "Ti +1.33"], "one_electron_levels_in_the_gap_eV": {"HSE06": ["0.04 (×2): filled, 64% on Se, 36% on Ga", "0.43 (×2): filled, 36% on Ga, 33% on Se, 30% on Ti", "2.63: empty, 39% on Ti, 34% on Ga, 27% on Se", "2.83: empty, 42% on Se, 41% on Ga, 16% on Ti"], "r²SCAN+rVV10 with spin–orbit coupling": ["0.04 (×4): filled", "0.37 (×2): filled", "0.46 (×2): filled", "2.02 (×2): empty", "2.08 (×2): empty", "2.44 (×2): empty", "2.49 (×2): empty", "2.56 (×2): empty"]}, "nearest_atoms": ["Se 0.00 -0.90 3.84", "Ti 0.00 1.15 2.77", "Ga 0.00 -2.15 1.66", "Ga 1.83 0.69 1.06", "Ga -1.83 0.69 1.06", "Se 1.84 3.04 2.40", "Se -1.84 3.04 2.39", "Ga 0.00 4.17 1.17", "Se -1.95 -3.53 2.43", "Se 1.95 -3.53 2.43", "Se -3.76 -0.21 2.35", "Se 3.76 -0.21 2.35"], "next_states_found": [{"higher_by_eV": {"HSE06": 1.01}, "net_spin_μB": 4, "structure": "One Ti lies 1.51 Å beyond the sheet's outer plane of atoms, in line with a site of Ga along the normal, with 3 Se at 2.69 Å and 1 Ga at 2.72 Å."}]}, {"charge": -1, "method": "HSE06", "net_spin_μB": 1, "structure": "One Se lies 1.82 Å outwards and 0.71 Å sideways from a site of Se, with 1 Ti at 2.29 Å and 1 Ga at 2.65 Å. From it, that site's other neighbours are 2 Ga at 3.92 Å. One Ti lies 0.47 Å outwards and 1.11 Å sideways from a site of Se, with 3 Se at 2.29 and 2.79 (×2) Å and 3 Ga at 2.59 (×2) and 2.76 Å. Around a taken site of Se, Ga–Ga has closed from 3.78 to 2.91 Å (×2).", "largest_moments_μB": ["Ti 0.94"], "Bader_charges_e": ["Se -0.84", "Ti +1.30"], "one_electron_levels_in_the_gap_eV": {"HSE06": ["0.15 (×2): up, filled, 62% on Se, 36% on Ga", "0.54: up, filled, 45% on Se, 37% on Ga, 17% on Ti", "0.73: up, filled, 43% on Ga, 31% on Se, 27% on Ti", "0.91: up, filled, 65% on Ti, 24% on Se, 11% on Ga", "2.79: up, empty, 38% on Ga, 37% on Se, 25% on Ti", "0.15 (×2): down, filled, 64% on Se, 36% on Ga", "0.68: down, filled, 46% on Se, 42% on Ga, 11% on Ti", "0.89: down, filled, 47% on Ga, 32% on Se, 21% on Ti", "2.82: down, empty, 44% on Ga, 44% on Se, 12% on Ti"], "r²SCAN+rVV10 with spin–orbit coupling": ["0.14 (×3): filled", "0.17: filled", "0.52: filled", "0.62 (×2): filled", "0.74: filled", "1.39: filled", "2.20: empty", "2.27: empty", "2.55 (×2): empty"]}, "charge_correction_eV": 0.76, "nearest_atoms": ["Se 0.00 -0.84 4.21", "Ti 0.00 0.98 2.81", "Ga 0.00 -1.52 1.65", "Ga -1.92 0.60 1.11", "Ga 1.92 0.60 1.11", "Se -1.82 3.03 2.31", "Se 1.82 3.03 2.31", "Se -1.90 -3.30 2.40", "Se 1.90 -3.30 2.40", "Ga 0.00 4.20 1.16", "Ga 0.00 -2.08 -0.89"], "next_states_found": [{"higher_by_eV": {"HSE06": 0.08}, "net_spin_μB": 1, "structure": "One Se lies 1.38 Å outwards and 0.72 Å sideways from a site of Se, with 1 Ga at 2.41 Å and 1 Ti at 2.41 Å. From it, that site's other neighbours are 2 Ga at 3.61 Å. One Ti lies 0.48 Å beyond the sheet's outer plane of atoms, in a hollow, with 3 Se at 2.41 and 2.68 (×2) Å and 3 Ga at 2.52 (×2) and 3.33 Å. The sheet bends by 0.1 Å across the cell."}]}], "lowest_neutral_shapes_of_the_search": [{"method": "r²SCAN+rVV10, roughly, in the small cell", "above_the_lowest_eV": 0.0, "net_spin_μB": 0, "structure": "One Se lies 1.51 Å outwards and 0.65 Å sideways from a site of Se, with 1 Ti at 2.31 Å and 1 Ga at 2.54 Å. From it, that site's other neighbours are 2 Ga at 3.74 Å. One Ti lies 0.39 Å outwards and 1.34 Å sideways from a site of Se, with 3 Se at 2.31, 2.64 and 2.66 Å and 3 Ga at 2.54 (×2) and 3.30 Å. Around a taken site of Se, Ga–Ga has closed from 3.75 to 3.26 Å and Ga–Ga has closed from 3.75 to 3.27 Å."}, {"method": "r²SCAN+rVV10, roughly, in the small cell", "above_the_lowest_eV": 0.48, "net_spin_μB": 2, "structure": "One Se lies 1.18 Å outwards and 0.69 Å sideways from a site of Se, with 1 Ti at 2.39 Å and 1 Ga at 2.42 Å. From it, that site's other neighbours are 2 Ga at 3.43 and 3.46 Å. One Ti lies 0.69 Å beyond the sheet's outer plane of atoms, in a hollow, with 3 Se at 2.39 and 2.63 (×2) Å and 3 Ga at 2.59 (×2) and 3.35 Å. Around a taken site of Se, Ga–Ga has closed from 3.75 to 3.22 Å."}, {"method": "r²SCAN+rVV10, roughly, in the small cell", "above_the_lowest_eV": 0.54, "net_spin_μB": 2, "structure": "One Ti lies 0.59 Å beyond the sheet's outer plane of atoms, in line with a site of Ga along the normal, with 1 Ga at 2.36 Å and 3 Se at 2.53 Å. Of the host's atoms, these have drawn apart: Ga–Se from 2.46 to 3.36 Å, Ga–Se from 2.46 to 3.38 Å and Ga–Se from 2.46 to 3.39 Å."}, {"method": "r²SCAN+rVV10, roughly, in the small cell", "above_the_lowest_eV": 0.55, "net_spin_μB": 2, "structure": "One Ti lies 0.69 Å beyond the sheet's outer plane of atoms, in line with a site of Ga along the normal, with 1 Ga at 2.37 Å and 3 Se at 2.53 (×2) and 2.58 Å. Of the host's atoms, these have drawn apart: Ga–Se from 2.46 to 3.03 Å and Ga–Se from 2.46 to 3.38 Å (×2)."}], "the_same_neutral_atoms_as_another_defect": {"lower_by_eV": {"HSE06": 0.29, "r²SCAN+rVV10": 0.41}, "method": "HSE06", "net_spin_μB": 0, "structure": "One Ga lies 0.41 Å from the sheet's middle plane, in a hollow, with 4 Ga at 2.43, 2.51, 2.55 and 2.64 Å and 1 Ti at 2.52 Å. One Se lies 1.90 Å outwards and 0.36 Å sideways from a site of Se, with 1 Ti at 2.34 Å and 1 Ga at 2.43 Å. From it, that site's other neighbours are 1 Ga at 3.98 Å. One Ga lies 1.28 Å outwards and 0.37 Å sideways from a site of Ga, with 3 Se at 2.43 (×2) and 2.47 Å, 1 Ga at 2.51 Å and 1 Ti at 2.86 Å. From it, that site's other neighbours are 1 Ga at 4.13 Å. One Ti lies 1.09 Å outwards and 0.73 Å sideways from a site of Ga, with 3 Se at 2.34, 2.53 and 2.57 Å and 3 Ga at 2.52, 2.86 and 3.15 Å. From it, that site's other neighbours are 1 Ga at 3.60 Å. The sheet bends by 0.2 Å across the cell."}, "run_times": ["r²SCAN+rVV10 single point in our DFT code (48 atoms): 17 s on 4 vCPUs (AMD EPYC).", "r²SCAN+rVV10 rough relaxations of the search, up to eight in turn, in our DFT code, 22 runs (49 atoms): 105 to 8,938 s each on 4 vCPUs (AMD EPYC, Intel Xeon).", "relaxations with a learned potential, and not DFT (49 atoms): 5 s on one shared H100.", "relaxations with the learned potential PET-MAD, and not DFT (49 atoms): 212 s on 16 vCPUs (AMD EPYC).", "r²SCAN+rVV10 single point in our DFT code, 6 runs (144 to 145 atoms): 64 to 532 s each on 16 vCPUs (AMD EPYC, AMD EPYC 9755, Intel Xeon).", "r²SCAN+rVV10 relaxation in our DFT code, 15 runs (145 atoms): 151 to 1,143 s each on 16 vCPUs (AMD EPYC, AMD EPYC 9755, Intel Xeon).", "HSE06 single point in our DFT code (144 atoms): 14 s on one H200.", "HSE06 relaxation in our DFT code, 7 runs (145 atoms): 14 to 32 s each on one H200.", "r²SCAN+rVV10 search for a lower electronic state in our DFT code, 7 runs (145 atoms): 328 to 1,219 s each on 16 vCPUs (AMD EPYC, AMD EPYC 9755, Intel Xeon).", "HSE06 search for a lower electronic state in our DFT code (145 atoms): 73 s on one H200.", "HSE06 relaxation in our DFT code, 7 runs (145 atoms): 516 to 3,727 s each on 16 vCPUs (AMD EPYC, AMD EPYC 9755, Intel Xeon).", "HSE06 search for a lower electronic state in our DFT code, in which at least one calculation stopped for want of memory, 4 runs (145 atoms): 701 to 2,270 s each on 16 vCPUs (AMD EPYC, AMD EPYC 9755, Intel Xeon).", "HSE06 search for a lower electronic state in our DFT code, 2 runs (145 atoms): 1,853 to 4,913 s each on 60 vCPUs (Intel Xeon).", "HSE06 search for a lower electronic state in our DFT code, 3 runs (145 atoms): 1,120 to 2,275 s each on 32 vCPUs (AMD EPYC, Intel Xeon).", "screened hybrid single point in our DFT code (144 atoms): 48 s on one H200.", "screened hybrid single point with a search for a lower electronic state in our DFT code, 2 runs (145 atoms): 190 to 209 s each on one H100.", "rev-vdW-DF2 single point in our DFT code (144 atoms): 47 s on 16 vCPUs (AMD EPYC).", "rev-vdW-DF2 relaxation with a search for a lower electronic state in our DFT code, 4 runs (145 atoms): 294 to 839 s each on 16 vCPUs (AMD EPYC, AMD EPYC 9755, Intel Xeon).", "r²SCAN+rVV10 spin–orbit single point in our DFT code (144 atoms): 16 s on one H200.", "r²SCAN+rVV10 spin–orbit single point with a search for a lower electronic state in our DFT code, 2 runs (145 atoms): 52 to 73 s each on one H100.", "screened hybrid single point with a search for a lower electronic state in our DFT code, 2 runs (145 atoms): 2,730 to 11,024 s each on 32 vCPUs (AMD EPYC 9755, Intel Xeon).", "r²SCAN+rVV10 spin–orbit single point with a search for a lower electronic state in our DFT code, in which at least one calculation stopped for want of memory (145 atoms): 1,481 s on 32 vCPUs (Intel Xeon).", "r²SCAN+rVV10 spin–orbit single point with a search for a lower electronic state in our DFT code (145 atoms): 2,334 s on 60 vCPUs (Intel Xeon).", "HSE06 search for a lower electronic state in our DFT code, 2 runs (145 atoms): 59 to 62 s each on one H100.", "r²SCAN+rVV10 spin–orbit single point with a search for a lower electronic state in our DFT code (145 atoms): 662 s on 32 vCPUs (Intel Xeon)."]}